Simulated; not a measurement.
{"formula": "Y8C3O", "space_group": "R-3m", "property": "relaxed structure and formation energy", "method": {"name": "r²SCAN+rVV10", "program": "dft", "known_error": "On layered crystals in our tests, it missed measured formation enthalpies by 0.08 eV per atom and volumes by 1.9% on average. Its competing phases and elements may have used any of our builds. Put on one zero, their energies agreed within 0.13 meV per atom in nine of ten, but about one magnetic run in fifty ended in another state."}, "notes": ["A learned potential took the relaxation's first steps, and DFT finished it. No distortion of lower symmetry was looked for, except any that an order of spins or orbitals brings, so the crystal may be unstable against one.", "The hull is built from a list of measured and predicted phases of these elements, in the same method. Most of those were relaxed by a learned potential and then loosely by DFT, which in a few left the potential's cell as it was.", "In our tests the cohesive energies of 22 transition metals missed by 0.4 eV per atom on average, and a compound carries its elements' errors in proportion.", "The states at the Fermi level are averaged over about 0.1 eV.", "A label such as Y1 counts that element's sites, in the structure's order.", "Our list of phases has no other structure of this formula, so none was compared."], "structure": {"cell": {"a": 7.144, "c": 17.939}, "sites": [["Y", "6c", 0, 0, 0.2438], ["Y", "18h", 0.1653, 0.8347, 0.0913], ["C", "9d", 0.5, 0, 0.5], ["O", "3b", 0, 0, 0.5]], "relaxed_in": "r²SCAN+rVV10", "before_relaxation": {"source": "a calculated one from the Alexandria database", "space_group": "R-3m", "cell": {"a": 7.169, "c": 18.035}, "sites": [["Y", "6c", 0, 0, 0.2435], ["Y", "18h", 0.1649, 0.8351, 0.0914], ["C", "9d", 0.5, 0, 0.5], ["O", "3b", 0, 0, 0.5]]}}, "values": {"formation_energy_eV_per_atom": -0.853, "energy_above_hull_meV_per_atom": 29, "cohesive_energy_eV_per_atom": 5.91, "band_gap_eV": 0.0, "states_at_fermi_level_per_eV_per_atom": 0.57, "unenhanced_sommerfeld_coefficient_mJ_per_K2_per_mol_of_atoms": 1.34, "density_g_per_cm3": 4.8, "volume_Å3_per_atom": 22.02, "magnetic_order": "none", "dimensions_of_bonding": 2, "is_polar": false, "nearest_neighbours_Å": {"Y–C": 2.46, "Y–O": 2.48}, "neighbours": {"Y1": "3 C at 2.48 Å and 9 Y (3 at 3.42 and 6 at 3.57 Å)", "Y2": "2 C at 2.46 Å, 1 O at 2.48 Å and 9 Y at 3.41 to 3.60 Å", "C": "6 Y (4 at 2.46 and 2 at 2.48 Å) [CY₆ octahedron]", "O": "6 Y at 2.48 Å [OY₆ octahedron, angles 87 to 93°]"}, "lowest_mixture_of_other_formulas": [{"formula": "Y2C", "space_group": "R-3m", "share_of_atoms": 0.5, "formation_energy_eV_per_atom": -0.428, "structure_is_from": "the Materials Project"}, {"formula": "Y2CO", "space_group": "C2/c", "share_of_atoms": 0.333, "formation_energy_eV_per_atom": -2.003, "structure_is_from": "Alexandria"}, {"formula": "Y", "share_of_atoms": 0.167}], "energy_above_that_mixture_meV_per_atom": 29}, "notes_on_the_results": {"notes": ["Through its 3 C, Y1 shares edges with 3 Y, and corners with 9 Y (Y–C–Y 93 to 180°). Through its 2 C and 1 O, Y2 shares edges with 3 Y, and corners with 9 Y (Y–C/O–Y 92 to 180°).", "The strongest bonds, judged by their lengths, form layers, and the shortest contact between those is Y–Y at 3.85 Å.", "The formation energy is relative to hcp Y (ferromagnetic in r²SCAN+rVV10, unlike the real metal; the moments lower that metal by about 40 meV per Y atom), graphite and O₂ molecules.", "The relaxed crystal is itself among the listed phases, one from Alexandria.", "No lower state came from starting with parallel or opposed spins. The first, coarse run had moments, which died in the relaxation."]}, "run_times": {"relaxation_and_ground_state": ["The learned potential PET-MAD, first guess at the structure, which DFT may not use (12 atoms): 15 s on 4 vCPUs (Intel Xeon).", "r²SCAN+rVV10 single point, 9 runs (12 atoms): from 7 s (5×5×5 k-mesh, light settings) to 38 s (5×5×5 k-mesh, spin-polarised, light settings) on 4 vCPUs (AMD EPYC), summing to 3.5 min.", "r²SCAN+rVV10 single point, 3 runs: from 7 s (12 atoms, 7×7×7 k-mesh) to 13 s (24 atoms, 64 k-points, spin-polarised, light settings) on 16 vCPUs (AMD EPYC), summing to 33 s.", "r²SCAN+rVV10 relaxation (12 atoms, 162 k-points, spin-polarised, 5 steps): 22 s on 16 vCPUs (AMD EPYC).", "r²SCAN+rVV10 single point with band energies (12 atoms, 6×6×6 k-mesh, bands at 101 k-points): 17 s on 16 vCPUs (AMD EPYC).", "Together these used 34 vCPU-minutes."]}}